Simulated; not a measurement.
{"formula": "Ba2B10O17", "space_group": "P-1", "property": "Seebeck coefficient against doping and temperature", "of": {"carriers": "electrons"}, "method": {"name": "Boltzmann equation at a constant relaxation time, on HSE06's bands with spin–orbit coupling, as our own script fitted them to its levels and r²SCAN's", "program": "The DFT code and BoltzTraP2 26.3.1", "known_error": "In our only tests with gaps over 1 eV in r²SCAN, on three oxides and TiCoSb, whose gaps reach 2.2 eV, it fell short of all 14 measured coefficients, typically by a third. Our checks add no k-points between the lines that a note describes, so a value can occasionally be off by several times what they show, above all where many bands cross near an edge, as in a supercell."}, "notes": ["Each mass is that of one parabolic band with as many electrons and the same conductivity or Seebeck coefficient.", "The values without an axis are for grains of all orientations side by side. In so low a symmetry the axes are the conductivity's principal ones, which are found anew at each doping and temperature.", "While one sign of carrier conducts, the coefficient depends on how the relaxation time changes with energy, and not on its length. The second set of values has scattering in proportion to the density of states, which in doped crystals missed measurements by more, nearly always falling short, and sometimes had the wrong sign.", "The highest power factor is sought among the dopings of 10¹⁷ to 10²¹ per cm³ that give the coefficient the carriers' own sign, and leave the Fermi level within 0.5 eV of the gap.", "Doping only moves the Fermi level in the static crystal's bands, which is crude at 10²¹ per cm³. Phonon drag and polarons are left out, and whether the crystal can be so doped or so heated isn't calculated.", "The remaining notes are on the crystal's structure and ground state.", "The gap in r²SCAN is typically 20 to 30% too narrow, by our tests."], "values": {"net_doping_per_cm3": [1e+18, 1e+19, 1e+20, 1e+21], "seebeck_coefficient_microvolt_per_K": {"300 K": [-433, -240, -88, -59], "600 K": [-593, -397, -216, -98], "900 K": [-684, -486, -294, -132]}, "seebeck_coefficient_with_scattering_by_density_of_states_microvolt_per_K": {"300 K": [-385, -191, null, 120], "600 K": [-516, -318, -128, 41], "900 K": [-594, -396, -200, -17]}, "seebeck_coefficient_by_axis_microvolt_per_K": {"best conducting": {"300 K": [-437, -244, -97, -51], "600 K": [-596, -400, -218, -90], "900 K": [-683, -485, -292, -126]}, "second": {"300 K": [-435, -242, -84, -47], "600 K": [-587, -390, -208, -88], "900 K": [-674, -476, -284, -121]}, "third": {"300 K": [-424, -230, -79, -90], "600 K": [-596, -400, -223, -121], "900 K": [-697, -500, -308, -151]}}, "conductivity_over_relaxation_time_1e18_per_ohm_m_s": {"300 K": [0.037, 0.36, 2.2, 4.9], "600 K": [0.012, 0.12, 0.96, 4.2], "900 K": [0.0059, 0.059, 0.54, 3.5]}, "conductivity_over_relaxation_time_by_axis_1e18_per_ohm_m_s": {"best conducting": {"300 K": [0.044, 0.43, 2.8, 7.0], "600 K": [0.015, 0.14, 1.2, 5.4], "900 K": [0.0074, 0.073, 0.68, 4.3]}, "second": {"300 K": [0.038, 0.36, 2.3, 4.3], "600 K": [0.012, 0.12, 0.95, 3.9], "900 K": [0.0057, 0.056, 0.52, 3.1]}, "third": {"300 K": [0.03, 0.28, 1.6, 3.5], "600 K": [0.0092, 0.089, 0.73, 3.4], "900 K": [0.0047, 0.047, 0.44, 3.0]}}, "fermi_level_above_the_conduction_band_bottom_eV": {"300 K": [-0.07, 0.0, 0.08, 0.17], "600 K": [-0.24, -0.12, 0.0, 0.14], "900 K": [-0.46, -0.28, -0.09, 0.1]}, "conductivity_mass_in_electron_masses": {"300 K": [0.75, 0.78, 1.3, 5.7], "600 K": [2.4, 2.4, 2.9, 6.7], "900 K": [4.8, 4.8, 5.2, 8.1]}, "seebeck_mass_in_electron_masses": {"300 K": [0.63, 0.62, 0.67, 2.0], "600 K": [1.1, 1.1, 1.2, 1.7], "900 K": [1.5, 1.5, 1.5, 1.7]}, "highest_power_factor_over_relaxation_time_1e10_W_per_m_K2_s": {"300 K": 2.4, "600 K": 4.8, "900 K": 6.5}, "doping_at_that_power_factor_per_cm3": {"300 K": 3e+19, "600 K": 2e+20, "900 K": 5e+20}, "seebeck_coefficient_at_that_power_factor_microvolt_per_K": {"300 K": -166, "600 K": -165, "900 K": -175}, "gap_of_these_bands_eV": 7.63}, "structure": {"cell": {"a": 6.732, "b": 9.926, "c": 10.116, "alpha": 76.09, "beta": 82.74, "gamma": 72.88}, "sites": [["Ba", "2i", 0.2279, 0.4775, 0.2097], ["Ba", "2i", 0.2477, 0.0219, 0.278], ["B", "2i", 0.0142, 0.7686, 0.4742], ["B", "2i", 0.1356, 0.2497, 0.9798], ["B", "2i", 0.2164, 0.7069, 0.8839], ["B", "2i", 0.2365, 0.5045, 0.5308], ["B", "2i", 0.247, 0.1071, 0.6979], ["B", "2i", 0.2698, 0.9905, 0.9532], ["B", "2i", 0.2727, 0.7991, 0.6299], ["B", "2i", 0.3008, 0.3894, 0.7828], ["B", "2i", 0.3577, 0.2436, 0.4765], ["B", "2i", 0.5038, 0.729, 0.0108], ["O", "2i", 0.0509, 0.1337, 0.6602], ["O", "2i", 0.0706, 0.6654, 0.9774], ["O", "2i", 0.1343, 0.0976, 0.0087], ["O", "2i", 0.121, 0.6242, 0.4482], ["O", "2i", 0.1603, 0.3117, 0.8327], ["O", "2i", 0.1564, 0.7767, 0.7538], ["O", "2i", 0.1668, 0.2311, 0.4301], ["O", "2i", 0.1674, 0.8293, 0.5153], ["O", "2i", 0.2491, 0.498, 0.6675], ["O", "2i", 0.2949, 0.2629, 0.0552], ["O", "2i", 0.3216, 0.0087, 0.8155], ["O", "2i", 0.3642, 0.8659, 0.0396], ["O", "2i", 0.3462, 0.3953, 0.4693], ["O", "2i", 0.3976, 0.1577, 0.6145], ["O", "2i", 0.4157, 0.6702, 0.9194], ["O", "2i", 0.4742, 0.8022, 0.6258], ["O", "2i", 0.469, 0.374, 0.8519]], "relaxed_in": "r²SCAN", "starting_structure": "a measured one from the Crystallography Open Database"}, "ground_state": {"method": "r²SCAN", "program": "dft", "energy_above_hull_meV_per_atom": 0, "magnetic_order": "none"}, "notes_on_the_results": {"notes": ["The bands are r²SCAN's, corrected by a fit to HSE06's own levels at 36 k-points. Near the edges the fit misses a point that is left out of it by about 3 meV, on average.", "The bands have a gap of 7.63 eV, against a gap of 6.47 eV in r²SCAN with spin–orbit coupling.", "Within 0.3 eV of their bottom, the conduction bands have minima at Γ (one valley) and at Γ (one valley, 0.17 eV higher).", "The sums count the calculated bands' states within 1.2 eV of the band edges, with BoltzTraP2's limit on the Fermi function's argument (fd._FD_XMAX) set to 60. For the second set, our script finds the mean squared velocity at each energy in bins of 0.005 meV, on up to eight randomly shifted k-meshes.", "BoltzTraP2 interpolated the bands from 182 k-points that symmetry leaves distinct, and misses further points near the edges by about 2 meV. The crystal's lattice planes lie up to 9.8 Å apart, so each k-point near a band edge was put on a line of 12 across the zone, at right angles to those planes. As a check, the sums were repeated with lines of half as many, and with a Fourier series that is smoother from one line to the next, each time with other random shifts. That changes the given tables of Seebeck coefficients and conductivities by 5% or less, with a coefficient's size taken as at least 86 μV/K and at most 500. Any that it changes by over 5%, or doesn't give, is null, as is an axis's coefficient wherever its conductivity is. So is any mass or power factor that rests on one, or itself changes by over 10%, or whose best doping isn't settled."]}, "run_times": {"this_property": ["r²SCAN+SOC single point with band energies, 3 runs (58 atoms, 18 k-points): from 55 s (bands at 6 k-points) to 2.9 min (bands at 37 k-points) on 16 vCPUs, summing to 5.2 min.", "Gaussian-process model of a hybrid's correction to the bands, 3 runs: 1 to 2 s each on 4 vCPUs (AMD EPYC), summing to 5 s.", "HSE06+SOC single point with band energies, 5 runs (58 atoms, 8 k-points, bands at 6 k-points, light settings): 5.1 to 11 min each on 16 vCPUs (Intel Xeon), summing to 41 min.", "r²SCAN+SOC single point with band energies, 3 runs (58 atoms, 18 k-points, bands at 48 k-points): 4.8 to 6.0 min each on 16 vCPUs (Intel Xeon), summing to 16 min.", "BoltzTraP2, band interpolation and Boltzmann transport, 3 runs (58 atoms, 29 bands): from 31 s (92 irreducible k-points) to 32 s (182 irreducible k-points) on 4 vCPUs (Intel Xeon), summing to 94 s.", "BoltzTraP2, band interpolation and search for valleys (58 atoms, 29 bands, 44 irreducible k-points): 3 s on 4 vCPUs (Intel Xeon).", "Together these used 17 vCPU-hours."]}}